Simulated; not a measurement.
{"formula": "SrNb2O6", "space_group": "C2/m", "property": "refractive index and optical absorption", "method": {"name": "r²SCAN by independent particles, moved to HSE06's gap, without excitons, local fields, phonons or spin–orbit coupling", "program": "dft", "known_error": "In our tests on 54 crystals with direct gaps over 1.2 eV, it missed the refractive index measured below the gap by 3% on average, while Abbe numbers were about a quarter too high, and absorption near the edge was often only half the measured."}, "notes": ["The onsets share the error of HSE06's gap. In our tests on 35 oxides of early transition metals to which it gave over 4 eV, HSE06's gap was always wider than the measured one, mostly an edge of absorption, by 1.0 eV on average.", "Coordinates of k are in the reciprocal axes of the conventional cell.", "The remaining notes are on the crystal's structure and ground state.", "In a wide-gap oxide of Ti, V, Nb, Ta, Mo or W, the gap in r²SCAN is typically 0 to 15% below the measured edge of absorption, by our tests."], "structure": {"cell": {"a": 9.989, "b": 3.868, "c": 7.539, "beta": 114.58}, "sites": [["Sr", "2a", 0, 0, 0], ["Nb", "4i", 0.1776, 0, 0.6214], ["O", "4i", 0.0153, 0, 0.6775], ["O", "4i", 0.3, 0, 0.4342], ["O", "4i", 0.3266, 0, 0.8626]], "relaxed_in": "r²SCAN", "starting_structure": "a calculated one from the Alexandria database"}, "values": {"refractive_index_at_long_wavelengths": 1.98, "electronic_permittivity": 3.9, "refractive_index_at_589_nm": 2.02, "refractive_index_at_589_nm_by_polarisation": {"along b": 1.97, "at 5° from c": 1.97, "nearly perpendicular to the bc plane": 2.11}, "birefringence_at_long_wavelengths": 0.131, "birefringence_at_589_nm": 0.138, "abbe_number": 33, "onset_of_direct_absorption_at_1_per_μm_eV": 5.6, "onset_above_band_gap_eV": 0.4, "onset_of_direct_absorption_at_10_per_μm_eV": 5.95, "direct_absorption_at_589_nm_per_μm": 0, "efficiency_of_an_ideal_solar_cell_0.5_μm_thick_by_direct_absorption_percent": 0.0}, "ground_state": {"method": "r²SCAN", "program": "dft", "energy_above_hull_meV_per_atom": 23, "magnetic_order": "none"}, "notes_on_the_results": {"notes": ["Every transition is moved up by 1.08 eV, which makes the least direct gap 5.21 eV, as in HSE06. That is also its band gap.", "The transition across r²SCAN's least direct gap, at the zone-boundary point k = (1, 0, 0), is weak: its Kane energy 2|p|²/m is 0.13 eV, as a mean over polarisations. The first transition at that point whose mean Kane energy is 1 eV or more lies 0.91 eV higher.", "Direct absorption that is under 1 per μm, but can still matter in a thick piece, begins at the least direct gap of 5.21 eV.", "Some polarisation reaches 1 per μm at 5.50 eV, and at 5.69 eV all of them do, a spread of 0.19 eV. The first polarisation lies along b and the last at 16° from c, 90° apart.", "Up to 12 eV, the mean ε₂, smoothed, has peaks of 6.8 at 7.1 eV and 5.2 at 10.4 eV.", "The remaining notes are on the crystal's structure and ground state.", "The crystal lies 23 meV per atom above another structure of this formula, a measured one (COD 1530911) in space group P2_1/c."]}, "run_times": {"this_property": ["HSE06 single point with band energies (9 atoms, 36 k-points, bands at 4 k-points): 11 s on 16 vCPUs (AMD EPYC).", "r²SCAN single point with independent-particle optics, 2 runs (9 atoms, 120 k-points): 11 s (1 k-point for the optics, 32 empty bands) and 3.8 min (44 empty bands) on 4 vCPUs (AMD EPYC).", "Together these used 19 vCPU-minutes."]}}